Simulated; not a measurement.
{"formula": "Ho2RhIn8", "space_group": "P4/mmm", "property": "optical response and colour of a metal", "method": {"name": "r²SCAN", "program": "our DFT code", "known_error": "In our tests on 21 metals, its reflectance near 633 nm missed the measured one by 4 percentage points in the median, but by 19 to 28 in copper, TiN and AuAl₂, and in an earlier test by 38 in VN."}, "notes": ["The spectrum is that of independent particles, without local fields or spin–orbit coupling. The free electrons' damping isn't calculated, but taken as 0.1 eV. The transitions between bands are smeared by 0.1 eV, and their lifetimes, which would smooth peaks and dips, are left out.", "A reflectance is a flat surface's at normal incidence, and the colour is that of its mirror reflection in daylight. They and ε are means over polarisations. The film is free-standing and has that mean ε, and the sunlight is AM1.5G. The sphere is far smaller than the wavelength, and a value for a range is a mean over photon energy.", "The 4f electrons of Ho are held in the core, so every transition from or to them is missing.", "The lowest plasmon is taken as the first energy at which ε₁ rises through zero with an ε₂ under 2, or under 5 if that zero is sharp. The strongest peak of energy loss can lie far higher. Over 8 eV ε₁ often grazes zero, so the plasmon can be many eV wide, and another zero could have counted. Its energy hasn't been tested against measurement.", "The remaining notes are on the crystal's structure and ground state.", "Ho is calculated as trivalent, with its 4f electrons held in the core, so their moment and levels are left out. Its PAW file is pslibrary's, regenerated with an added f projector that was set by agreement with VASP."], "values": {"unscreened_plasma_energy_of_free_electrons_eV": 4.94, "least_unscreened_plasma_energy_over_polarisations_eV": 3.65, "polarisation_of_plasmon_and_onset": "across c", "lowest_plasmon_eV": 12.33, "interband_onset_eV": null, "reflectance_percent": {"450 nm": 64, "550 nm": 65, "633 nm": 63, "650 nm": 64}, "permittivity_at_633_nm": {"ε1": -5.8, "ε2": 27}, "interband_ε2": {"0.5 eV": 44, "0.75 eV": 39, "1 eV": 43, "1.25 eV": 38, "1.5 eV": 34, "2 eV": 27, "3 eV": 12, "5 eV": 6.8}, "plasmonic_quality_−ε1/ε2_at_633_nm": 0.21, "colour_CIELAB": {"L*": 84, "a*": -2, "b*": 1, "C*": 2}, "sunlight_absorbed_by_an_opaque_piece_percent": 34, "daylight_through_a_10_nm_film_percent": 16, "width_of_hyperbolic_range_eV": 0.0, "absorption_of_a_small_sphere_in_water_um2_per_um3": {"400 to 700 nm": 13, "700 to 1350 nm": 4.0}, "mean_interband_ε2_from_800_to_2500_nm": 39}, "structure": {"cell": {"a": 4.605, "c": 12.014}, "sites": [["Ho", "2g", 0, 0, 0.3098], ["Rh", "1a", 0, 0, 0], ["In", "2e", 0, 0.5, 0.5], ["In", "2h", 0.5, 0.5, 0.3081], ["In", "4i", 0, 0.5, 0.1237]], "relaxed_in": "r²SCAN", "starting_structure": "a calculated one from the Open Quantum Materials Database"}, "ground_state": {"method": "r²SCAN", "program": "our DFT code", "energy_above_hull_meV_per_atom": 0, "magnetic_order_without_4f_moments": "none"}, "notes_on_the_results": {"notes": ["The free electrons' plasma energy is 4.94 eV (5.5 across c and 3.6 along c). The plasmon is given for light polarised across c, where the crystal conducts best. With the transitions between bands, the lowest plasmon lies at 12.33 eV, where that polarisation's ε₁ rises through zero and ε₂, with the free electrons' part, is 0.40.", "For light polarised across c, the ε₂ of the transitions between bands is already over 1 at 0.3 eV, the lowest energy that is looked at, so no onset is given. A clear window, in which it stays under 1 just above the plasmon, is looked for only where the plasmon lies under 5 eV.", "At 633 nm, by axis, ε is −9.8 + 25i across c and 2.3 + 32i along c. Depending on the polarisation, it reflects 65% across c and 60% along c, a contrast of 5 points.", "The absorption of a small sphere of it in water has no strong, clear peak between 0.5 and 5 eV, but rises to 78 μm² per μm³ by 5 eV. The sphere's plasmon needs ε₁ near −3.5 and a small ε₂.", "From 0.62 eV to 1.09 eV, ε₁ is negative for one polarisation and positive for another, and that is the widest of several such stretches. But to count as hyperbolic it has to be larger in size than ε₂ in both, and no such range is 0.05 eV wide. Within that stretch it comes nearest at 0.88 eV, where ε is −13 + 38i across c and 13 + 55i along c."]}, "run_times": {"this_property": ["Our DFT code, r²SCAN single point with independent-particle optics (11 atoms, 256 k-points, 87 empty bands): 62 min on 4 vCPUs (AMD EPYC)."]}}